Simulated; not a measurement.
{"material": "amorphous Si₀.₇Zr₀.₃O₁.₄₅N₀.₃₆ on monolayer WSe₂", "family": "amorphous insulators on monolayer channels", "design": {"channel": "WSe2", "host": "Si", "guest": "Zr", "share": 0.3, "nitrogen": 0.2}, "what": "one cell of amorphous Si₀.₇Zr₀.₃O₁.₄₅N₀.₃₆", "formula": "Zr12N14O59Si28", "method": "Quenched from the melt with the learned potential PET-MAD, which also gave the vibrations, and relaxed with its cell in r²SCAN (our DFT code). The gap with vibrations is from one snapshot, so its difference from the gap at rest is noisy. A gap is at Γ. It passes over one filled level for every 20 anions, and up to as many empty ones that are spread over fewer than ten atoms. The optical permittivity is from r²SCAN in VASP.", "check_against_measurements": {"summary": "This method failed its check, against 20 barriers for holes by photoemission on MoS₂ and WS₂ of one or more layers. A change of insulator was 1.31 eV off (root mean square), where 0.5 was allowed and predicting no change gives 1.28. The values were 1.0 eV off, and the worst, one each of TiO₂ and ZnO, 2.5 eV. Three changes of channel on silica were 0.95 eV off, against 0.57. Six conduction edges by internal photoemission were from 0.4 eV too low to 1.4 eV too high. These figures are from before hydrogen was tethered to the anions in the melt. The channel's gap, which the barrier for electrons subtracts, is unchecked, as are the density, the permittivity and the bonds.", "properties": {}}, "caveats": ["By our own rule, a cell is partly crystallised if its cations' strongest Bragg peak is over half a perfect crystal's. Glassy ones have 0.15 to 0.4 of it, and some lie between.", "The hybrid's gaps of these glasses can miss those of real films by about 2 eV either way. Silica's is 9.9 eV against a measured 8.9 (Afanas'ev and Stesmans, 2000)."], "quench_ps": 13.8, "partly_crystallised": false, "density_g_cm3": 3.154, "optical_permittivity_zz": 3.056, "gap_ev": {"r2scan": 3.6, "hse06": 4.587, "dielectric_dependent_pbe0": 6.072, "dielectric_dependent_pbe0_with_vibrations": 5.814}, "cations": {"Si": {"anions_around": 3.964, "median_bond_angstrom": 1.648}, "Zr": {"anions_around": 6.083, "median_bond_angstrom": 2.141}}, "largest_force_left_ev_angstrom": 0.049, "structure_from_learned_potential": {"lattice_angstrom": [[11.715, 0.0, 0.0], [0.0, 11.715, 0.0], [0.0, 0.0, 11.715]], "sites_fractional": [["O", 0.971, 0.8249, 0.8679], ["O", 0.8081, 0.1451, 0.1105], ["O", 0.4808, 0.3084, 0.4865], ["Si", 0.9315, 0.0883, 0.0811], ["Si", 0.4206, 0.9277, 0.7405], ["O", 0.3841, 0.8723, 0.3765], ["N", 0.7674, 0.8806, 0.8554], ["Si", 0.3658, 0.6166, 0.0968], ["Si", 0.2695, 0.845, 0.074], ["N", 0.2204, 0.1857, 0.9296], ["Si", 0.1596, 0.2406, 0.4931], ["O", 0.9836, 0.6513, 0.4284], ["O", 0.7642, 0.6298, 0.7985], ["Si", 0.0246, 0.1477, 0.3164], ["Si", 0.2756, 0.5738, 0.351], ["Si", 0.499, 0.3912, 0.7551], ["Zr", 0.1315, 0.9933, 0.5674], ["O", 0.184, 0.885, 0.454], ["Si", 0.6388, 0.7071, 0.5641], ["O", 0.6649, 0.1721, 0.508], ["N", 0.586, 0.2922, 0.6949], ["O", 0.1794, 0.3445, 0.133], ["Zr", 0.2399, 0.3762, 0.9719], ["Si", 0.4783, 0.7885, 0.9344], ["O", 0.3543, 0.5146, 0.4564], ["N", 0.8488, 0.2543, 0.7109], ["O", 0.144, 0.8679, 0.6901], ["Si", 0.9668, 0.1977, 0.6653], ["O", 0.9064, 0.9571, 0.05], ["O", 0.7176, 0.6416, 0.4653], ["O", 0.7439, 0.7909, 0.6004], ["N", 0.1323, 0.2455, 0.3476], ["O", 0.0427, 0.2636, 0.5649], ["O", 0.3967, 0.816, 0.8211], ["O", 0.5618, 0.6853, 0.8933], ["Zr", 0.7212, 0.2522, 0.8129], ["Si", 0.9169, 0.9935, 0.4939], ["N", 0.9635, 0.8558, 0.5277], ["O", 0.3901, 0.3186, 0.0593], ["O", 0.4148, 0.4594, 0.6724], ["N", 0.7831, 0.9715, 0.4425], ["O", 0.2245, 0.1275, 0.5384], ["Si", 0.3678, 0.3742, 0.4446], ["O", 0.9467, 0.0608, 0.6185], ["O", 0.3889, 0.9074, 0.6055], ["O", 0.1032, 0.5269, 0.5409], ["N", 0.3901, 0.7554, 0.0472], ["O", 0.843, 0.7283, 0.263], ["Zr", 0.1208, 0.7469, 0.8058], ["Si", 0.6019, 0.2912, 0.5537], ["O", 0.5379, 0.7704, 0.4992], ["O", 0.6836, 0.0913, 0.8608], ["Zr", 0.8487, 0.7693, 0.429], ["O", 0.5584, 0.9024, 0.9536], ["O", 0.0204, 0.0996, 0.1861], ["O", 0.8028, 0.3569, 0.9517], ["O", 0.4202, 0.3289, 0.8536], ["Si", 0.8935, 0.6791, 0.1423], ["Si", 0.9037, 0.3506, 0.2744], ["O", 0.0615, 0.3399, 0.9271], ["Si", 0.8686, 0.8633, 0.9585], ["N", 0.2406, 0.5609, 0.0449], ["O", 0.6865, 0.3893, 0.5049], ["Zr", 0.7084, 0.4878, 0.3767], ["N", 0.3402, 0.3478, 0.3061], ["O", 0.2162, 0.4438, 0.8064], ["O", 0.0655, 0.1704, 0.7611], ["O", 0.4716, 0.5318, 0.0731], ["O", 0.5915, 0.476, 0.8202], ["O", 0.2552, 0.3401, 0.5277], ["O", 0.0346, 0.6719, 0.1465], ["Si", 0.6689, 0.0433, 0.473], ["Si", 0.1223, 0.6429, 0.0406], ["Si", 0.4678, 0.2554, 0.9643], ["Zr", 0.1118, 0.7271, 0.5433], ["N", 0.0235, 0.0494, 0.4185], ["O", 0.5466, 0.9898, 0.4659], ["Si", 0.2551, 0.8251, 0.3421], ["Zr", 0.2467, 0.4921, 0.6568], ["O", 0.5806, 0.2861, 0.1898], ["Si", 0.0834, 0.2027, 0.8951], ["O", 0.9073, 0.2255, 0.329], ["Si", 0.3113, 0.0747, 0.9216], ["O", 0.9524, 0.3519, 0.1465], ["O", 0.9832, 0.139, 0.9649], ["O", 0.2809, 0.9627, 0.9997], ["Si", 0.0478, 0.524, 0.4125], ["Zr", 0.4678, 0.4096, 0.1972], ["O", 0.8529, 0.5512, 0.1106], ["Si", 0.6446, 0.9598, 0.856], ["O", 0.9346, 0.4487, 0.371], ["N", 0.229, 0.8453, 0.2067], ["O", 0.5596, 0.9497, 0.7411], ["O", 0.1671, 0.7711, 0.989], ["O", 0.5877, 0.6377, 0.6689], ["O", 0.6034, 0.2754, 0.9689], ["O", 0.0385, 0.5894, 0.9408], ["Zr", 0.938, 0.4456, 0.0011], ["O", 0.2186, 0.6612, 0.6817], ["O", 0.5652, 0.4993, 0.3122], ["O", 0.843, 0.7549, 0.0392], ["Si", 0.459, 0.8828, 0.488], ["Si", 0.1986, 0.3521, 0.2672], ["Si", 0.6271, 0.6077, 0.8008], ["O", 0.9986, 0.6879, 0.6983], ["O", 0.4376, 0.1222, 0.9598], ["O", 0.769, 0.3798, 0.2529], ["Zr", 0.7209, 0.2853, 0.1009], ["O", 0.3575, 0.5956, 0.24], ["N", 0.1566, 0.4874, 0.322], ["N", 0.2263, 0.695, 0.4056], ["O", 0.3371, 0.0269, 0.7897], ["Zr", 0.849, 0.7655, 0.7403]]}, "structure_after_r2scan": {"lattice_angstrom": [[11.855, -0.111, 0.191], [-0.111, 11.754, 0.1], [0.191, 0.1, 11.418]], "sites_fractional": [["O", 0.9613, 0.8218, 0.8722], ["O", 0.8115, 0.1418, 0.1284], ["O", 0.4844, 0.3113, 0.4847], ["Si", 0.9318, 0.0865, 0.0895], ["Si", 0.427, 0.9305, 0.7348], ["O", 0.3825, 0.8773, 0.3691], ["N", 0.7655, 0.8872, 0.8531], ["Si", 0.3431, 0.6112, 0.0919], ["Si", 0.2637, 0.8419, 0.0717], ["N", 0.229, 0.1858, 0.9284], ["Si", 0.1673, 0.2373, 0.4994], ["O", 0.9854, 0.6545, 0.4287], ["O", 0.7588, 0.6427, 0.7879], ["Si", 0.0304, 0.146, 0.3235], ["Si", 0.2784, 0.5732, 0.3538], ["Si", 0.5071, 0.396, 0.7507], ["Zr", 0.1304, 0.9931, 0.5737], ["O", 0.1793, 0.8808, 0.4572], ["Si", 0.6302, 0.7103, 0.5619], ["O", 0.6666, 0.1793, 0.4967], ["N", 0.5981, 0.3041, 0.6863], ["O", 0.1947, 0.3407, 0.1357], ["Zr", 0.2611, 0.3821, 0.9781], ["Si", 0.4773, 0.7877, 0.9345], ["O", 0.3579, 0.5149, 0.4593], ["N", 0.8562, 0.2577, 0.7125], ["O", 0.1348, 0.864, 0.6933], ["Si", 0.9707, 0.1932, 0.6731], ["O", 0.9024, 0.9586, 0.0509], ["O", 0.7102, 0.6377, 0.4709], ["O", 0.7357, 0.7948, 0.5938], ["N", 0.1409, 0.2406, 0.3518], ["O", 0.049, 0.2581, 0.5692], ["O", 0.4068, 0.8157, 0.8151], ["O", 0.5621, 0.6841, 0.9054], ["Zr", 0.7247, 0.2571, 0.811], ["Si", 0.9151, 0.9909, 0.5046], ["N", 0.9498, 0.8507, 0.5421], ["O", 0.3974, 0.2935, 0.0672], ["O", 0.4218, 0.4621, 0.669], ["N", 0.7872, 0.9766, 0.4433], ["O", 0.2297, 0.124, 0.5436], ["Si", 0.3724, 0.3747, 0.45], ["O", 0.9439, 0.0568, 0.6313], ["O", 0.3984, 0.9104, 0.5981], ["O", 0.1021, 0.5299, 0.5472], ["N", 0.3791, 0.749, 0.0424], ["O", 0.8146, 0.6801, 0.2726], ["Zr", 0.1068, 0.7371, 0.8131], ["Si", 0.6105, 0.3026, 0.5391], ["O", 0.5393, 0.7739, 0.4853], ["O", 0.6844, 0.0953, 0.8621], ["Zr", 0.8431, 0.7637, 0.4345], ["O", 0.5563, 0.9018, 0.9552], ["O", 0.0213, 0.0928, 0.1935], ["O", 0.8103, 0.3456, 0.9586], ["O", 0.4293, 0.3276, 0.8537], ["Si", 0.8712, 0.6666, 0.1393], ["Si", 0.9115, 0.351, 0.2794], ["O", 0.0773, 0.3434, 0.9276], ["Si", 0.8586, 0.8646, 0.9616], ["N", 0.2137, 0.5641, 0.0585], ["O", 0.6836, 0.4036, 0.4741], ["Zr", 0.7168, 0.5105, 0.3416], ["N", 0.3439, 0.3504, 0.31], ["O", 0.2324, 0.4529, 0.8124], ["O", 0.0678, 0.1664, 0.7678], ["O", 0.4177, 0.5049, 0.0424], ["O", 0.5936, 0.4816, 0.8206], ["O", 0.2593, 0.3388, 0.5359], ["O", 0.0093, 0.6747, 0.1509], ["Si", 0.6735, 0.0503, 0.4632], ["Si", 0.105, 0.6488, 0.0492], ["Si", 0.4733, 0.2454, 0.9613], ["Zr", 0.1084, 0.7265, 0.5484], ["N", 0.0262, 0.0455, 0.4278], ["O", 0.5537, 0.9936, 0.4455], ["Si", 0.2552, 0.824, 0.3447], ["Zr", 0.2558, 0.5002, 0.6564], ["O", 0.58, 0.2844, 0.2025], ["Si", 0.0936, 0.2059, 0.9011], ["O", 0.9183, 0.2267, 0.337], ["Si", 0.3136, 0.073, 0.9155], ["O", 0.9751, 0.3671, 0.1537], ["O", 0.9887, 0.148, 0.976], ["O", 0.2815, 0.96, 0.9964], ["Si", 0.0483, 0.5256, 0.4167], ["Zr", 0.4658, 0.4052, 0.1892], ["O", 0.8395, 0.5427, 0.0924], ["Si", 0.644, 0.9641, 0.855], ["O", 0.9375, 0.4502, 0.3757], ["N", 0.2217, 0.8397, 0.2083], ["O", 0.5634, 0.9597, 0.7368], ["O", 0.1572, 0.7741, 0.9926], ["O", 0.5723, 0.6519, 0.6754], ["O", 0.6055, 0.2731, 0.9724], ["O", 0.0319, 0.5981, 0.9388], ["Zr", 0.9455, 0.4381, 0.9973], ["O", 0.2137, 0.6636, 0.6865], ["O", 0.5831, 0.5137, 0.2605], ["O", 0.8219, 0.7611, 0.0523], ["Si", 0.4647, 0.8875, 0.4748], ["Si", 0.2038, 0.3524, 0.2729], ["Si", 0.6249, 0.6153, 0.8023], ["O", 0.9912, 0.6829, 0.7013], ["O", 0.443, 0.1137, 0.946], ["O", 0.7798, 0.3718, 0.2502], ["Zr", 0.7178, 0.275, 0.1086], ["O", 0.3616, 0.59, 0.2363], ["N", 0.161, 0.486, 0.328], ["N", 0.2326, 0.6931, 0.4111], ["O", 0.3374, 0.024, 0.7809], ["Zr", 0.8501, 0.7792, 0.7301]]}, "run_times": ["r²SCAN and HSE06 on the channel in our DFT code, 2 runs (3 to 12 atoms): 24 to 45 s each on 16 vCPUs (AMD EPYC, Intel Xeon).", "melt, quench and vibrations of the glass with PET-MAD, 6 runs (113 atoms): 938 to 1,040 s each on 4 vCPUs (Intel Xeon).", "r²SCAN relaxation of the glass in our DFT code, 6 runs (113 atoms): 189 to 367 s each on 16 vCPUs (AMD EPYC).", "levels of the glass in our DFT code, once with HSE06 and twice with dielectric-dependent PBE0, 6 runs (113 atoms): 261 to 456 s each on 16 vCPUs (AMD EPYC, Intel Xeon).", "melt and quench of the film with PET-MAD, 16 runs (144 atoms): 1,112 to 2,999 s each on 4 vCPUs (AMD EPYC, Intel Xeon).", "relaxation of the sheet on the film with PET-MAD and D3, 16 runs (180 atoms): 383 to 967 s each on 4 vCPUs (AMD EPYC, Intel Xeon).", "r²SCAN+rVV10 relaxation of the stack in our DFT code, 16 runs (180 atoms): 77 to 222 s each on 16 vCPUs (AMD EPYC, Intel Xeon)."]}